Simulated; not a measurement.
{"formula": "Gd2NiO4", "space_group": "I4/mmm", "property": "surface energy and band edges", "of": {"face": "(1 0 1)", "terminations": ["NiO, with O at 0.65 Å beneath it as cut", "O, with Gd at 0.67 Å beneath it as cut"]}, "method": {"name": "r²SCAN+U (U = 2.4 eV on Ni) on a slab, with HSE06 for the band edges that are marked so", "program": "dft", "known_error": "Magnets with a gap are untested, and on ten faces of other crystals ionisation energies were on average 0.8 eV too low in r²SCAN and 0.4 eV off in HSE06, and up to 1.7 and 1.1 too low. No slab in those tests had a U."}, "notes": ["The slab was started in the crystal's magnetic order, and no other was tried at the face.", "The moments are sizes, for each element's outermost atoms, however deep those lie. Each is within a sphere whose radius is about 0.4 of its atom's shortest bond, so a change in that bond at the face changes the value by that alone.", "The cut breaks 25.3 Gd–O (2.49 to 2.74 Å) and 8.4 Ni–O (1.90 to 2.15 Å) bonds per nm², for the two new faces together.", "The slab's two sides differ, so its energy and stress are their means, and any pair of numbers is in the order of the terminations.", "With a U, the d or f electrons at a face may have several states, and no other was sought.", "The slab is bare and stoichiometric. A learned potential (PET-OMat, with Tb for Gd) chose its cut and starting positions, from which r²SCAN+U relaxed it, with its middle held. A reconstruction may have been missed.", "The remaining notes are on the crystal's structure and ground state.", "In our tests on oxides, the gap in r²SCAN with a U missed measured ones by 0.5 eV on average, and was about as often too wide as too narrow.", "r²SCAN+U can choose the wrong magnetic order, or give one to a crystal that really has none."], "caution": "Some of these results are doubtful; see the notes after them.", "values": {"mean_surface_energy_J_per_m2": null, "ionisation_energy_eV": [4.13, 3.89], "electron_affinity_eV": [2.35, 2.11], "ionisation_energy_hse06_eV": [4.64, 4.46], "electron_affinity_hse06_eV": [1.91, 1.74], "mean_tensile_surface_stress_averaged_over_directions_N_per_m": 0.2, "outer_atoms_move_out_from_slab_middle_A": [{"Ni": -0.04, "O": -0.07}, {"O": -0.74}], "moment_within_spheres_of_topmost_atoms_μB": [{"Ni": 1.58, "Gd": 6.84}, {"Ni": 1.58, "Gd": 6.79}], "their_moment_within_spheres_in_the_crystal_μB": [{"Ni": 1.58, "Gd": 6.83}, {"Ni": 1.58, "Gd": 6.83}]}, "structure": {"cell": {"a": 3.799, "c": 11.915}, "sites": [["Gd", "4e", 0, 0, 0.3645], ["Ni", "2a", 0, 0, 0], ["O", "4c", 0, 0.5, 0], ["O", "4e", 0, 0, 0.1804]], "relaxed_in": "r²SCAN+U (U = 2.4 eV on Ni)", "starting_structure": "a calculated one from the Alexandria database", "slab": {"atoms": 70, "thickness_A": 18.1, "surface_cell": {"a": 6.54, "b": 7.6, "gamma": 73.1}}}, "ground_state": {"method": "r²SCAN+U", "program": "dft", "energy_above_hull_meV_per_atom": 144, "magnetic_order": "antiferromagnetic"}, "notes_on_the_results": {"notes": ["Relaxed in a learned potential, the crystal would itself distort in this face's cell. That may have lowered the surface energy by up to 0.69 J/m², so it isn't given as a value. The slab's free planes may have distorted too, so its other values are less sure.", "The surface stress isn't converged with thickness: a thinner slab gives 0.5 N/m.", "The remaining notes are on the crystal's structure and ground state.", "Another structure of this formula, one built by analogy in space group Cmce, lies 51 meV per atom below the crystal."]}, "run_times": {"this_property": ["The learned potential PET-OMat, first guess at the structure, which DFT may not use (14 atoms): 10 s on 4 vCPUs (AMD EPYC).", "The learned potential PET-OMat, screening and relaxations of candidate slabs, 4 runs: from 74 s (at most 96 atoms, 1 face) to 8.4 min (at most 179 atoms, 4 faces) on 16 vCPUs, summing to 17 min.", "r²SCAN+U single point, 8 runs (spin-polarised, cell with vacuum): from 30 s (42 atoms, 4 k-points) to 4.2 min (70 atoms, 12 k-points) on 16 vCPUs, summing to 13 min.", "r²SCAN+U single point, 5 runs (spin-polarised): from 10 s (14 atoms, 81 k-points) to 69 s (28 atoms, 9 k-points, cell with vacuum) on 4 vCPUs, summing to 2.8 min.", "r²SCAN+U relaxation in a fixed cell, 4 runs (spin-polarised, cell with vacuum): from 59 s (42 atoms, 9 k-points, 7 steps) to 6.0 min (70 atoms, 9 k-points, 7 steps) on 16 vCPUs (Intel Xeon), summing to 12 min.", "r²SCAN+U relaxation in a fixed cell, 2 runs (spin-polarised, cell with vacuum, 6 steps): 5 s (28 atoms, 9 k-points) and 7 s (56 atoms, 6 k-points) on one H100 GPU.", "r²SCAN+U single point with band energies, 3 runs (spin-polarised, cell with vacuum): from 3.1 min (42 atoms, 16 k-points, bands at 26 k-points) to 5.2 min (70 atoms, 12 k-points, bands at 20 k-points) on 16 vCPUs (Intel Xeon), summing to 13 min.", "r²SCAN+U single point with band energies (14 atoms, 36 k-points, bands at 1 k-point, spin-polarised): 9 s on 4 vCPUs (Intel Xeon 6975P-C).", "HSE06 single point with band energies (14 atoms, 36 k-points, bands at 3 k-points, spin-polarised): 20 s on 16 vCPUs (AMD EPYC).", "HSE06 single point, 3 runs (spin-polarised, cell with vacuum): from 1.7 min (28 atoms, 9 k-points) to 6.8 min (42 atoms, 4 k-points) on 16 vCPUs, summing to 13 min.", "Together these used 18 vCPU-hours and 12 s of an H100.", "These runs were for 3 cuts of its faces together."]}}